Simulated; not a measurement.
{"formula": "MgZr4O9", "space_group": "C2/m", "property": "quasiparticle band gap", "method": {"name": "G₀W₀ from r²SCAN, without phonons or spin–orbit coupling, but for the values that name the coupling", "program": "dft", "known_error": "In our tests on 47 oxides of early transition metals, G₀W₀ from r²SCAN was nearly always too wide: by 0.3 eV on average against ten band gaps, and by 1.2 against 37 edges of absorption. With Ti, V or Cr that is probably partly because our basis is incomplete."}, "notes": ["For the gap with spin–orbit coupling, each band edge is moved as the coupling moves it in r²SCAN.", "Excitons absorb light below this gap: by some tens of meV in a covalent semiconductor, by up to several tenths of an eV in an oxide, and by 1 to 4 eV where molecular ions or separate groups, such as NO₂⁻ or VO₄³⁻, hold them.", "The DFT code gives the quasiparticle levels, and our own scripts extrapolate them in plane waves and k-points and interpolate them onto a denser mesh of k-points.", "Coordinates of k are in the reciprocal axes of the conventional cell."], "values": {"band_gap_eV": 5.73, "gap_type": "indirect, but nearly direct", "valence_top_at": "Γ", "conduction_bottom_at": "zone-boundary point k = (1, 0, −0.5)", "least_direct_gap_eV": 5.75, "least_direct_gap_at": "Γ", "numerical_error_eV": 0.12, "quasiparticle_weight_at_valence_top": 0.77, "quasiparticle_weight_at_conduction_bottom": 0.83, "gap_between_the_same_states_in_r²SCAN_eV": 4.28, "gap_between_the_same_states_with_bare_exchange_eV": 13.5, "band_gap_with_spin_orbit_eV": 5.73, "least_direct_gap_with_spin_orbit_eV": 5.75}, "structure": {"cell": {"a": 32.286, "b": 3.423, "c": 5.978, "beta": 91.38}, "sites": [["Mg", "2a", 0, 0, 0], ["Mg", "2d", 0, 0.5, 0.5], ["Zr", "4i", 0.0793, 0, 0.679], ["Zr", "4i", 0.1874, 0, 0.3978], ["Zr", "4i", 0.2937, 0, 0.1156], ["Zr", "4i", 0.4003, 0, 0.8212], ["O", "4i", 0.0169, 0, 0.7016], ["O", "4i", 0.0653, 0, 0.0602], ["O", "4i", 0.1226, 0, 0.3966], ["O", "4i", 0.179, 0, 0.7609], ["O", "4i", 0.2289, 0, 0.1201], ["O", "4i", 0.2857, 0, 0.4776], ["O", "4i", 0.3349, 0, 0.8364], ["O", "4i", 0.3946, 0, 0.1773], ["O", "4i", 0.4391, 0, 0.5491]], "relaxed_in": "r²SCAN", "starting_structure": "a calculated one from the Alexandria database"}, "ground_state": {"method": "r²SCAN", "program": "dft", "energy_above_hull_meV_per_atom": 64, "band_gap_eV": 4.28, "magnetic_order": "none"}, "notes_on_the_results": {"notes": ["Other k-points, in another valley or along a flat band, lie so near an edge in energy that whether the gap is direct is too close to tell. Taken at face value, the valence band is 0.06 eV lower at the zone-boundary point k = (0, 0, 0.5) than at Γ, and the conduction band is 0.02 eV higher at Γ than at the zone-boundary point k = (1, 0, −0.5).", "On 15 k-points, with the screening and the empty bands cut off at 100 eV, G₀W₀'s gap is an unconverged 5.11 eV. Extrapolating the mesh, from 10 and 15 points, changes that by +0.01 eV. Extrapolating the basis, by runs with harder PAW files and cutoffs of up to 260 eV on a coarser mesh, and by a remainder that is fitted to higher cutoffs in small cells, changes it by +0.62 eV. An edge lies between the mesh's points, where the correction is interpolated. The numerical error is about ±0.12 eV, mostly from the basis.", "Spin–orbit coupling changes r²SCAN's gap by under 0.02 eV."]}, "run_times": {"this_property": ["G₀W₀@r²SCAN quasiparticle energies with their ground state, 4 runs (28 atoms): from 34 s (6 k-points, 919 bands, 105 eV screening cutoff) to 1.8 min (6 k-points, 1,702 bands, 165 eV screening cutoff) on 16 vCPUs (Intel Xeon), summing to 4.6 min.", "G₀W₀@r²SCAN quasiparticle energies with their ground state (28 atoms, 6 k-points, 862 bands, 100 eV screening cutoff): 77 s on 4 vCPUs (Intel Xeon).", "G₀W₀@r²SCAN quasiparticle energies with their ground state (28 atoms, 6 k-points, 3,256 bands, 260 eV screening cutoff): 3.2 min on 60 vCPUs (Intel Xeon).", "r²SCAN single point with band energies (28 atoms, 49 k-points, bands at 9 k-points): 5 s on 16 vCPUs (AMD EPYC).", "r²SCAN+SOC single point with band energies (28 atoms, 49 k-points, with a search for the band edges over many further k-points): 1.9 min on 16 vCPUs (Intel Xeon).", "Together these used 5.0 vCPU-hours."]}}